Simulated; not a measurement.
{"formula": "Ac3NpO7", "space_group": "Cmcm", "property": "magnetic ground state among collinear orders", "method": {"name": "r²SCAN+U (U = 1 eV on Np)", "program": "dft", "known_error": "Our tests don't give its error for the magnetic order of a compound of Np or Pu, and it can choose the wrong order, or give one to a crystal that really has none."}, "notes": ["The moments are spins alone, and a site's is that within a sphere whose radius is about 0.4 of its atom's shortest bond.", "A label such as O4 counts that element's sites, in the structure's order.", "The values with spin–orbit coupling rest on a further run, with no atom moved and the spins started along c. All the others leave it out. A small change in an actinide's spin doesn't show that the coupling matters little.", "The moments on neptunium are the spins alone, without the orbital moment, which opposes the spin and is usually as large or larger. The real moments on neptunium, and their order, may be quite different, or they may vanish.", "With spin–orbit coupling a gap in r²SCAN+U is usually too narrow, so it needn't be nearer the real one than the gap without."], "caution": "Some of these results are doubtful; see the notes after them.", "values": {"magnetic_order": "ferromagnetic", "kind_of_order_is_decided_in_this_method": false, "net_moment_μB_per_formula_unit": 2.0, "magnetisation_T": 0.12, "site_moments_μB": {"Np": 1.85, "O4": -0.06}, "with_spin_orbit": {"sizes_of_spin_moments_μB": {"Np": 1.7}, "net_spin_moment_μB_per_formula_unit": 1.86}, "without_it_on_the_same_k_points": {"sizes_of_spin_moments_μB": {"Np": 1.85}, "net_spin_moment_μB_per_formula_unit": 2.0}, "list_of_orders": [{"order": "spins opposed in none of the Np–Np pairs at 4.14 Å and all at 7.04 Å", "energy_meV_per_magnetic_atom": -0.2}, {"order": "spins opposed in none of the Np–Np pairs at 4.14 Å and half at 7.04 Å", "energy_meV_per_magnetic_atom": -0.1}, {"order": "parallel spins", "energy_meV_per_magnetic_atom": 0}, {"order": "spins opposed in half of the Np–Np pairs at 4.14 Å and all at 7.04 Å", "energy_meV_per_magnetic_atom": 1.8}, {"order": "spins opposed in all of the Np–Np pairs at 4.14 Å and all at 7.04 Å", "energy_meV_per_magnetic_atom": 3.3}]}, "structure": {"cell": {"a": 8.075, "b": 11.538, "c": 8.289}, "sites": [["Ac", "4a", 0, 0, 0], ["Ac", "8g", 0.2344, 0.2651, 0.25], ["Np", "4b", 0, 0.5, 0], ["O", "4c", 0, 0.1325, 0.25], ["O", "4c", 0, 0.4254, 0.25], ["O", "4c", 0, 0.8712, 0.25], ["O", "16h", 0.1965, 0.3796, 0.5268]], "relaxed_in": "r²SCAN+U (U = 1 eV on Np)", "starting_structure": "a calculated one from the Alexandria database"}, "ground_state": {"method": "r²SCAN+U", "program": "dft", "energy_above_hull_meV_per_atom": 0}, "notes_on_the_results": {"notes": ["By their coarse meshes of k-points, the list's energies can be several meV off.", "The magnetic order is undecided, since the lowest states are too close to rank with confidence. One of them has opposed spins and no net moment, and the values are for another.", "No state is clearly lower than this one, of those found from ten collinear starts. The list's distances and energies, per Np, are from rougher runs with fewer k-points, on the structure relaxed from parallel spins. With the full k-points, and relaxed only where that promised a gain, the best other state lies 0.1 meV per Np lower. That is so slight that parallel spins are shown by convention. The gap depends on the order: in r²SCAN+U and on the same k-points, another state, with opposed spins and no net moment, has a gap that is 0.14 eV wider. In the rougher runs, an opposed order at +1.8 meV per Np has a gap in r²SCAN+U that is 0.20 eV wider than parallel spins'. The list leaves out further states, from +1.8 up.", "The electrons with a U may settle in several states, and this is the lowest that a search found in this cell."]}}